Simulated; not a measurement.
{"formula": "Sc4Pd2Zn5", "space_group": "P2/m", "property": "orbital make-up of the electronic states", "method": {"name": "r²SCAN, with Löwdin's projections of the states", "program": "our DFT code", "known_error": "In our tests on 61 crystals, our DFT code and VASP agreed within 0.05 eV on a centre and 1 point on a share nine times in ten, but another choice of orbitals often changes a share by 10 to 60% of itself, and typically moves a centre by 0.1 eV, or by 0.3 for an early metal's d and 0.7 for a metal's p."}, "notes": ["Our DFT code projects the states on free atoms' orbitals, made orthogonal by Löwdin's method, and our own script averages over energy, so counts and shares are approximate.", "A shell's centre is the mean energy of the middle 80% of its filled states, over all its element's atoms, and its marks are the means around their 10% and 90% points. Its count includes its share of the bonds, so a formally empty shell has one too.", "In our tests against measurement (in arXiv:1505.05245 and arXiv:2007.11150), r²SCAN put the d states of Zn and Cd 1.6 to 3.2 eV too high.", "Energies are from the Fermi level, and states are counted down to −12 eV, or −17 for Sc 3d and Zn 3d. A shell may have gaps between its marks, so its centre is a mean and needn't be a level. Weight in a distant band can pull a mark far out, and the centre too.", "Densities of states are of both spins, and are converged to about 5%, except beside narrow peaks and in dips. Those at the Fermi level are averaged over about 0.1 eV, so beside a steep edge they take in its tail.", "The rest of the states lies in shells that aren't named, such as most elements' outer s, or in no orbital, as between the atoms. Most metals' empty p shells aren't projected on, so their neighbours' counts and shares take in part of that weight.", "The d shell of Sc is wide enough to take in part of the neighbours' states, so its weight in the filled states and at the Fermi level can be too high."], "values": {"filled_shells": {"Sc 3d": {"electrons_per_atom": 2.0, "centre_eV": -1.85, "lower_mark_eV": -4.9, "upper_mark_eV": -0.2}, "Pd 4d": {"electrons_per_atom": 9.3, "centre_eV": -3.79, "lower_mark_eV": -4.8, "upper_mark_eV": -2.6}, "Zn 3d": {"electrons_per_atom": 10.0, "centre_eV": -7.29, "lower_mark_eV": -7.7, "upper_mark_eV": -7.0}}, "states_at_the_fermi_level_per_eV_per_atom": 0.58, "mean_states_per_eV_per_atom_in_ranges_from_the_fermi_level": {"−1.5 to 0 eV": 0.52, "−0.3 to 0 eV": 0.6, "0 to 0.3 eV": 0.6, "0 to 1.5 eV": 0.75}, "shares_at_the_fermi_level_percent": {"Sc 3d": 59, "Pd 4d": 3, "Zn 3d": 1, "the rest": 37}, "states_at_the_fermi_level_per_eV_per_atom_of_its_element": {"Sc 3d": 0.94, "Pd 4d": 0.1, "Zn 3d": 0.009}}, "structure": {"cell": {"a": 6.867, "b": 3.186, "c": 9.037, "beta": 93.28}, "sites": [["Sc", "2m", 0.242, 0, 0.5504], ["Sc", "2m", 0.3329, 0, 0.1238], ["Pd", "2n", 0.4364, 0.5, 0.3537], ["Zn", "1b", 0, 0.5, 0], ["Zn", "2n", 0.054, 0.5, 0.2948], ["Zn", "2n", 0.2922, 0.5, 0.8411]], "relaxed_in": "r²SCAN", "starting_structure": "a guess, made by putting other elements into a known structure and scaling its cell"}, "ground_state": {"method": "r²SCAN", "program": "our DFT code", "energy_above_hull_meV_per_atom": 111, "magnetic_order": "none"}, "notes_on_the_results": {"notes": ["Within 1.5 eV of the Fermi level the density of states, per eV and atom and averaged over about 0.1 eV, is highest (0.89) at +0.80 eV. Within 1.5 eV of the Fermi level it is lowest (0.33) at the lower end of that range."]}, "run_times": {"this_property": ["Our DFT code, r²SCAN single point with density of states (11 atoms, 220 k-points, 1,680-point k-mesh for the density of states): 41 s on 16 vCPUs (AMD EPYC)."]}}